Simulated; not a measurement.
{"formula": "Na2LiAlF6", "space_group": "P2_1/c", "property": "Seebeck coefficient against doping and temperature", "of": {"carriers": "electrons"}, "method": {"name": "Boltzmann equation at a constant relaxation time, on HSE06's bands with spin–orbit coupling, as our own script fitted them to its levels and r²SCAN's", "program": "The DFT code and BoltzTraP2 26.3.1", "known_error": "In our only tests with gaps over 1 eV in r²SCAN, on three oxides and TiCoSb, whose gaps reach 2.2 eV, it fell short of all 14 measured coefficients, typically by a third."}, "notes": ["BoltzTraP2 interpolated the bands from 148 k-points that symmetry leaves distinct, and misses further points near the edges by about 2 meV.", "Each mass is that of one parabolic band with as many electrons and the same conductivity or Seebeck coefficient.", "The values without an axis are for grains of all orientations side by side. In so low a symmetry the axes are the conductivity's principal ones, which are found anew at each doping and temperature.", "While one sign of carrier conducts, the coefficient depends on how the relaxation time changes with energy, and not on its length. The second set of values has scattering in proportion to the density of states, which in doped crystals missed measurements by more, nearly always falling short, and sometimes had the wrong sign.", "The highest power factor is sought among the dopings of 10¹⁷ to 10²¹ per cm³ that give the coefficient the carriers' own sign, and leave the Fermi level within 0.5 eV of the gap.", "Doping only moves the Fermi level in the static crystal's bands, which is crude at 10²¹ per cm³. Phonon drag and polarons are left out, and whether the crystal can be so doped or so heated isn't calculated.", "The remaining notes are on the crystal's structure and ground state.", "The gap of a halide in r²SCAN is typically 25 to 35% too narrow, by our tests."], "caution": "Some of these results are doubtful; see the notes after them.", "values": {"net_doping_per_cm3": [1e+18, 1e+19, 1e+20, 1e+21], "seebeck_coefficient_microvolt_per_K": {"300 K": [-424, -232, -79, null], "600 K": [-514, -318, -139, null], "900 K": [-568, -370, -183, null]}, "seebeck_coefficient_with_scattering_by_density_of_states_microvolt_per_K": {"300 K": [-376, -189, -54, null], "600 K": [-468, -273, -104, null], "900 K": [-520, -324, -143, null]}, "seebeck_coefficient_by_axis_microvolt_per_K": {"best conducting": {"300 K": [-424, -232, -79, null], "600 K": [-514, -318, -139, null], "900 K": [-567, -370, -183, null]}, "second": {"300 K": [-424, -232, -79, null], "600 K": [-514, -318, -140, null], "900 K": [-568, -371, -184, null]}, "third": {"300 K": [-425, -232, -79, null], "600 K": [-515, -318, -139, null], "900 K": [-567, -370, -183, null]}}, "conductivity_over_relaxation_time_1e18_per_ohm_m_s": {"300 K": [0.048, 0.48, 4.7, null], "600 K": [0.047, 0.47, 4.6, null], "900 K": [0.046, 0.46, 4.6, null]}, "conductivity_over_relaxation_time_by_axis_1e18_per_ohm_m_s": {"best conducting": {"300 K": [0.048, 0.48, 4.7, null], "600 K": [0.047, 0.47, 4.7, null], "900 K": [0.047, 0.47, 4.6, null]}, "second": {"300 K": [0.048, 0.47, 4.7, null], "600 K": [0.047, 0.47, 4.6, null], "900 K": [0.046, 0.46, 4.6, null]}, "third": {"300 K": [0.048, 0.47, 4.7, null], "600 K": [0.047, 0.47, 4.6, null], "900 K": [0.046, 0.46, 4.6, null]}}, "fermi_level_above_the_conduction_band_bottom_eV": {"300 K": [-0.06, 0.0, 0.13, null], "600 K": [-0.18, -0.06, 0.11, null], "900 K": [-0.32, -0.13, 0.08, null]}, "conductivity_mass_in_electron_masses": {"300 K": [0.59, 0.59, 0.6, null], "600 K": [0.6, 0.6, 0.61, null], "900 K": [0.61, 0.61, 0.61, null]}, "seebeck_mass_in_electron_masses": {"300 K": [0.59, 0.59, 0.59, null], "600 K": [0.59, 0.59, 0.59, null], "900 K": [0.59, 0.59, 0.59, null]}, "highest_power_factor_over_relaxation_time_1e10_W_per_m_K2_s": {"300 K": 3.2, "600 K": 9.0, "900 K": 16}, "doping_at_that_power_factor_per_cm3": {"300 K": 4e+19, "600 K": 1e+20, "900 K": 2e+20}, "seebeck_coefficient_at_that_power_factor_microvolt_per_K": {"300 K": -128, "600 K": -132, "900 K": -132}, "gap_of_these_bands_eV": 9.93}, "structure": {"cell": {"a": 5.222, "b": 5.338, "c": 9.063, "beta": 125.05}, "sites": [["Na", "4e", 0.239, 0.0468, 0.7497], ["Li", "2a", 0, 0, 0], ["Al", "2d", 0.5, 0, 0.5], ["F", "4e", 0.1816, 0.1935, 0.4605], ["F", "4e", 0.2674, 0.7225, 0.457], ["F", "4e", 0.3432, 0.0217, 0.2636]], "relaxed_in": "r²SCAN", "starting_structure": "a measured one from the Crystallography Open Database"}, "ground_state": {"method": "r²SCAN", "program": "dft", "energy_above_hull_meV_per_atom": 0, "magnetic_order": "none"}, "notes_on_the_results": {"notes": ["The bands are r²SCAN's, corrected by a fit to HSE06's own levels at 41 k-points. Near the edges the fit misses a point that is left out of it by about 2 meV, on average.", "The bands have a gap of 9.93 eV, against a gap of 8.55 eV in r²SCAN with spin–orbit coupling.", "Within 0.3 eV of their bottom, the conduction bands have minima at Γ (one valley).", "A null Seebeck coefficient at one doping is where the Fermi level would lie over 0.5 eV beyond the gap, which wasn't calculated.", "The remaining notes are on the crystal's structure and ground state.", "Learned potentials relaxed some other structures of this formula and put them higher, and DFT didn't calculate them, so one may still be lower."]}, "run_times": {"this_property": ["r²SCAN+SOC single point with band energies, 4 runs (20 atoms, 48 k-points): from 12 s (bands at 35 k-points) to 28 s (bands at 74 k-points) on 16 vCPUs, summing to 75 s.", "Gaussian-process model of a hybrid's correction to the bands, 3 runs: 2 s each on 4 vCPUs (AMD EPYC), summing to 6 s.", "HSE06+SOC single point with band energies, 2 runs (20 atoms, 24 k-points, light settings): 70 s (bands at 12 k-points) and 3.3 min (bands at 18 k-points) on 16 vCPUs.", "BoltzTraP2, band interpolation and Boltzmann transport (20 atoms, 22 bands, 148 irreducible k-points): 11 s on 4 vCPUs (AMD EPYC).", "BoltzTraP2, band interpolation and search for valleys (20 atoms, 22 bands, 148 irreducible k-points): 5 s on 4 vCPUs (AMD EPYC).", "Together these used 93 vCPU-minutes."]}}